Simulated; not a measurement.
{"material": "amorphous SiO₂/largely crystalline HfO₂ with an oxide layer of 50% In and 50% Zr", "family": "dipole layers between amorphous silica and largely crystalline hafnia", "design": {"dopant": "Zr", "codopant": "In", "share": 50}, "added_cations_1e14_per_cm2": {"In": 3.63, "Zr": 3.63}, "method": "Learned potentials made this structure. NEP89 quenched the two films, and PET-MAD relaxed them, and then, with every mass set to 25 u, melted the middle of the stack at 5000 K, held it at 3200 K for 4.5 ps, cooled it to 1400 K in 9 ps and then to 100 K, and relaxed it. r²SCAN at 500 eV (PAW, Γ point, dipole correction) then relaxed it for up to 12 steps, towards 0.12 eV/Å. Atoms tagged 0 stayed where the potentials put them, and those tagged 2 moved as one body. The undoped stacks' and crystalline oxides' values were calculated beforehand in the DFT code, with the same PAW files. A threshold shift is the vacuum step of a blank, which is the same stack with a layer of HfO₂, less this stack's.", "check_against_measurements": "This method missed its check: for six elements, differences between mean shifts were 0.32 V off, where 0.25 was allowed and predicting no change gives 0.44. That supports a large change's direction, and not its size. The other quantities are unchecked. No measured shift was compared for In. No measured shift was compared for Zr.", "limits": "There is no silicon channel, gate metal or fixed charge, and the layer was put at the interface by hand. The potentials have no explicit long-range electrostatics. PET-MAD's energies favour large dipoles more than r²SCAN's do, so it probably exaggerates differences between layers. The slab's free faces can set its gap. The melt's height is fixed by an assumed volume for each oxide, which the added thickness mostly repeats.", "note": "This is one small glass. Its step scatters from glass to glass by 0.6 to 1.2 V, depending on the layer, so only the mean of many is a prediction. A state's shares are as the DFT code divides it among the atoms, and another division would give other shares.", "zero_of_the_shifts": "The blank only adds HfO₂ to HfO₂, which should shift nothing, yet its vacuum step lies 0.26 ± 0.05 V from that of the stack with no layer, for an unknown cause. So the zero of these shifts is unsure by about that much, and those from the blank were mostly more negative than the measured ones. This layer's mean shift is negative from the blank and positive from the stack with no layer, so the calculation doesn't show which way it moves a threshold.", "threshold_shift_of_all_cells_V": {"mean": -0.121, "standard_error": 0.066, "cells": 128, "mean_from_the_stack_with_no_layer": 0.144}, "r2SCAN": {"vacuum_step_hafnia_less_silica_eV": -0.522, "slab_gap_eV": 2.706, "highest_filled_state_shares": {"O": 0.96, "Si": 0.0, "Hf": 0.04, "In": 0.0, "Zr": 0.0}, "lowest_empty_state_shares": {"O": 0.54, "Si": 0.04, "Hf": 0.07, "In": 0.31, "Zr": 0.04}, "threshold_shift_V": -1.406, "largest_force_left_eV_per_angstrom": 0.117, "dopants": {"In": {"effective_coordination_number": 4.42, "oxygen_bond_angstrom": 2.08, "share_of_its_oxygens_on_Si": 0.56, "share_of_its_oxygens_on_Hf": 0.38}, "Zr": {"effective_coordination_number": 4.92, "oxygen_bond_angstrom": 2.072, "share_of_its_oxygens_on_Si": 0.31, "share_of_its_oxygens_on_Hf": 0.62}}, "Si_O_Si_bridges": 42, "oxygens_on_one_Si": 12, "O_O_bonds": 0}, "structure_from_the_learned_potentials": {"cell_angstrom": [10.5, 10.5, 29.0], "elements": "O O O O Si O O Si Si Si O O Si O O O O Si Si O O O O O Si Si O Si O O O O O Si Si Si O Si Si Si Si O O O O O O Si O O O O O O O O O O Si Si Si O O Si O O Si O O O Si O O O O O Hf O O Hf O O O O Hf O O O O O O O Hf O Hf O Hf O O Hf O O Hf Hf Hf Hf O Hf Hf O O Hf O O Hf O O O O O O Hf Hf O Hf O O O O O Hf Hf Hf O O Hf O Hf O O Hf O O O O O O O O O O In In Zr Zr In Zr O O O In O O O Zr O", "tags": "1011010000011000100100010110010101111111100011011001010111101110100100012111122221221221111122111222111211122112121221212111211212122222122112221111111111111111111111", "positions_angstrom": [[2.538, 6.446, 10.216], [8.428, 9.501, 7.351], [1.257, 2.635, 9.55], [10.098, 7.742, 12.914], [6.46, 1.243, 5.874], [8.264, 5.872, 12.749], [7.334, 5.438, 5.592], [0.918, 10.482, 6.389], [5.293, 10.36, 8.119], [8.407, 6.592, 6.05], [3.147, 2.494, 5.958], [3.598, 7.667, 16.229], [9.874, 6.196, 12.437], [2.041, 4.934, 5.928], [6.105, 4.55, 7.841], [6.341, 0.931, 7.467], [5.263, 10.174, 9.72], [0.314, 2.493, 8.201], [7.405, 8.448, 8.046], [2.278, 10.366, 9.635], [0.814, 1.424, 7.111], [8.409, 8.034, 5.219], [5.873, 8.886, 7.658], [4.742, 5.114, 10.128], [0.693, 5.272, 6.795], [6.02, 8.891, 10.513], [6.305, 3.007, 11.92], [3.574, 0.929, 6.003], [9.287, 2.164, 8.594], [5.437, 2.702, 9.387], [3.861, 0.274, 7.478], [4.446, 1.383, 11.191], [2.281, 0.068, 5.491], [0.848, 9.666, 9.2], [9.974, 8.706, 14.226], [1.483, 4.245, 13.602], [6.151, 7.181, 14.174], [1.04, 6.634, 9.674], [9.043, 1.326, 9.992], [7.362, 6.049, 14.147], [3.206, 0.358, 10.906], [7.872, 6.982, 7.542], [10.147, 10.115, 5.44], [5.003, 0.852, 5.205], [4.979, 7.693, 10.229], [0.65, 8.191, 9.808], [0.218, 3.897, 7.46], [5.945, 1.997, 10.745], [1.922, 1.205, 11.708], [9.927, 5.966, 6.024], [1.153, 6.205, 8.023], [10.488, 5.992, 10.901], [7.592, 0.254, 5.214], [3.408, 9.605, 11.888], [3.555, 4.084, 7.968], [6.365, 9.343, 11.993], [9.041, 2.405, 13.951], [7.45, 1.232, 10.373], [0.963, 2.432, 11.145], [6.264, 4.364, 6.21], [4.074, 6.456, 10.727], [10.03, 0.006, 9.733], [4.108, 6.506, 12.324], [4.898, 4.13, 8.882], [9.87, 2.097, 11.215], [6.743, 2.852, 5.76], [3.355, 4.049, 6.343], [1.459, 3.67, 12.079], [0.94, 9.397, 7.593], [4.732, 4.597, 5.654], [8.635, 9.6, 5.742], [7.395, 8.564, 9.674], [4.563, 9.441, 21.98], [6.507, 0.762, 18.782], [0.981, 0.498, 19.678], [10.25, 2.396, 18.706], [8.817, 3.676, 18.143], [7.332, 0.694, 23.74], [2.034, 9.439, 21.774], [0.792, 2.441, 23.362], [7.331, 7.697, 23.751], [4.149, 5.585, 18.183], [7.331, 4.19, 23.746], [4.888, 4.195, 23.788], [4.562, 0.315, 18.737], [4.888, 7.689, 23.791], [4.567, 2.443, 21.975], [8.518, 7.76, 20.087], [8.818, 0.381, 20.022], [0.693, 4.591, 19.596], [9.163, 5.87, 17.824], [2.385, 8.255, 14.179], [6.036, 2.442, 23.369], [9.81, 9.44, 21.983], [6.812, 0.697, 16.712], [2.574, 2.362, 17.983], [3.085, 2.083, 16.154], [4.89, 0.694, 23.791], [7.283, 5.95, 21.791], [6.035, 9.441, 23.372], [3.106, 4.048, 20.157], [3.352, 7.606, 19.857], [10.012, 0.387, 18.255], [0.786, 5.942, 23.365], [1.592, 2.589, 19.705], [1.777, 9.126, 19.644], [3.161, 9.449, 18.001], [3.448, 7.691, 22.26], [6.031, 5.942, 23.372], [6.88, 3.56, 17.58], [0.214, 10.135, 14.025], [8.696, 7.693, 22.273], [1.474, 6.113, 17.481], [7.281, 9.443, 21.787], [9.718, 6.136, 19.759], [4.565, 5.943, 21.972], [10.144, 4.195, 23.793], [8.632, 4.401, 20.002], [2.085, 7.695, 23.738], [0.777, 0.723, 16.522], [9.812, 5.945, 21.979], [2.352, 5.753, 19.445], [7.471, 9.498, 19.682], [8.676, 1.602, 16.872], [3.451, 4.193, 22.257], [3.411, 0.781, 20.187], [6.541, 1.052, 14.678], [2.038, 2.444, 21.774], [4.788, 1.196, 16.931], [2.085, 4.188, 23.731], [4.512, 7.583, 18.003], [3.453, 0.692, 22.257], [8.699, 4.194, 22.272], [10.145, 0.693, 23.791], [9.814, 2.445, 21.979], [0.79, 9.439, 23.364], [0.829, 7.335, 19.903], [8.702, 0.693, 22.269], [2.085, 0.689, 23.728], [5.567, 8.977, 19.044], [5.526, 4.735, 16.872], [2.035, 5.948, 21.778], [10.142, 7.69, 23.795], [7.287, 2.447, 21.785], [2.925, 0.221, 15.195], [0.14, 5.242, 13.608], [1.5, 2.954, 14.66], [0.186, 7.963, 15.544], [6.626, 4.672, 14.698], [6.196, 6.686, 17.178], [2.599, 5.242, 14.192], [6.509, 9.485, 13.968], [7.716, 7.96, 16.484], [0.007, 5.933, 16.275], [1.938, 9.17, 16.244], [7.074, 2.815, 13.731], [10.162, 2.114, 15.439], [0.628, 9.117, 17.942], [8.492, 6.421, 15.289], [10.004, 3.936, 16.366], [2.127, 10.163, 13.325], [8.452, 9.051, 14.657], [8.285, 9.562, 17.724], [6.179, 9.371, 16.08], [3.741, 6.877, 14.196], [4.244, 3.647, 15.858]]}, "structure_after_r2SCAN": {"cell_angstrom": [10.5, 10.5, 29.0], "elements": "O O O O Si O O Si Si Si O O Si O O O O Si Si O O O O O Si Si O Si O O O O O Si Si Si O Si Si Si Si O O O O O O Si O O O O O O O O O O Si Si Si O O Si O O Si O O O Si O O O O O Hf O O Hf O O O O Hf O O O O O O O Hf O Hf O Hf O O Hf O O Hf Hf Hf Hf O Hf Hf O O Hf O O Hf O O O O O O Hf Hf O Hf O O O O O Hf Hf Hf O O Hf O Hf O O Hf O O O O O O O O O O In In Zr Zr In Zr O O O In O O O Zr O", "tags": "1011010000011000100100010110010101111111100011011001010111101110100100012111122221221221111122111222111211122112121221212111211212122222122112221111111111111111111111", "positions_angstrom": [[2.557, 6.48, 10.192], [8.428, 9.501, 7.351], [1.28, 2.543, 9.52], [10.145, 7.454, 12.829], [6.46, 1.243, 5.874], [8.312, 5.576, 12.645], [7.334, 5.438, 5.592], [0.918, 10.482, 6.389], [5.293, 10.36, 8.119], [8.407, 6.592, 6.05], [3.147, 2.494, 5.958], [3.702, 7.156, 16.141], [9.919, 5.92, 12.366], [2.041, 4.934, 5.928], [6.105, 4.55, 7.841], [6.341, 0.931, 7.467], [5.326, 10.183, 9.718], [0.314, 2.493, 8.201], [7.405, 8.448, 8.046], [2.257, 10.275, 9.608], [0.814, 1.424, 7.111], [8.409, 8.034, 5.219], [5.873, 8.886, 7.658], [4.751, 5.101, 10.122], [0.693, 5.272, 6.795], [6.039, 8.867, 10.494], [6.245, 2.908, 11.878], [3.574, 0.929, 6.003], [9.287, 2.164, 8.594], [5.413, 2.679, 9.341], [3.861, 0.274, 7.478], [4.346, 1.362, 11.103], [2.281, 0.068, 5.491], [0.809, 9.607, 9.199], [10.01, 8.396, 14.153], [1.523, 3.946, 13.527], [6.242, 6.908, 14.123], [1.045, 6.587, 9.665], [9.02, 1.293, 9.962], [7.429, 5.763, 14.05], [3.141, 0.291, 10.891], [7.872, 6.982, 7.542], [10.147, 10.115, 5.44], [5.003, 0.852, 5.205], [4.993, 7.686, 10.174], [0.581, 8.129, 9.801], [0.218, 3.897, 7.46], [5.886, 1.922, 10.68], [1.838, 1.04, 11.698], [9.927, 5.966, 6.024], [1.153, 6.205, 8.023], [10.542, 5.807, 10.826], [7.592, 0.254, 5.214], [3.454, 9.515, 11.809], [3.555, 4.084, 7.968], [6.384, 9.282, 11.978], [9.025, 1.902, 13.888], [7.43, 1.196, 10.329], [0.961, 2.301, 11.098], [6.264, 4.364, 6.21], [4.09, 6.458, 10.688], [10.001, -0.032, 9.712], [4.166, 6.43, 12.272], [4.898, 4.13, 8.882], [9.852, 2.065, 11.18], [6.743, 2.852, 5.76], [3.355, 4.049, 6.343], [1.546, 3.532, 11.965], [0.94, 9.397, 7.593], [4.732, 4.597, 5.654], [8.635, 9.6, 5.742], [7.419, 8.545, 9.666], [4.627, 8.735, 21.82], [6.64, 0.117, 18.576], [1.077, -0.154, 19.512], [10.268, 1.724, 18.608], [8.947, 3.031, 17.964], [7.396, -0.011, 23.58], [2.098, 8.733, 21.614], [0.856, 1.735, 23.202], [7.395, 6.991, 23.592], [4.27, 4.964, 18.034], [7.395, 3.484, 23.586], [4.952, 3.489, 23.628], [4.681, -0.33, 18.587], [4.952, 6.983, 23.631], [4.631, 1.737, 21.815], [8.572, 7.052, 19.978], [8.881, -0.293, 19.912], [0.734, 3.923, 19.416], [9.218, 5.206, 17.688], [2.492, 7.97, 14.14], [6.1, 1.736, 23.209], [9.874, 8.735, 21.823], [6.754, 0.692, 16.619], [2.326, 2.041, 17.658], [3.18, 1.798, 15.985], [4.954, -0.012, 23.631], [7.347, 5.244, 21.631], [6.099, 8.735, 23.212], [3.159, 3.366, 19.977], [3.403, 6.933, 19.716], [10.054, -0.293, 18.142], [0.85, 5.236, 23.205], [1.621, 1.942, 19.54], [1.843, 8.446, 19.518], [3.243, 8.855, 17.902], [3.512, 6.985, 22.1], [6.095, 5.236, 23.212], [6.97, 2.851, 17.238], [0.213, 9.844, 13.86], [8.76, 6.987, 22.113], [1.519, 5.492, 17.295], [7.345, 8.737, 21.627], [9.754, 5.461, 19.621], [4.629, 5.238, 21.812], [10.208, 3.489, 23.633], [8.677, 3.713, 19.819], [2.149, 6.989, 23.578], [0.714, 0.005, 16.383], [9.876, 5.239, 21.819], [2.398, 5.066, 19.268], [7.576, 8.798, 19.526], [8.775, 1.012, 16.73], [3.515, 3.487, 22.097], [3.522, 0.16, 19.997], [6.414, 0.884, 14.583], [2.102, 1.738, 21.614], [4.723, 0.944, 17.022], [2.149, 3.482, 23.571], [4.556, 6.974, 17.919], [3.517, -0.014, 22.097], [8.763, 3.488, 22.112], [10.209, -0.013, 23.631], [9.878, 1.739, 21.819], [0.854, 8.733, 23.204], [0.891, 6.644, 19.752], [8.766, -0.013, 22.109], [2.149, -0.016, 23.568], [5.66, 8.333, 18.918], [5.68, 4.26, 16.703], [2.099, 5.242, 21.618], [10.206, 6.984, 23.636], [7.351, 1.741, 21.625], [2.97, -0.072, 15.142], [0.152, 4.924, 13.547], [1.534, 2.585, 14.486], [0.246, 7.592, 15.408], [6.71, 4.38, 14.597], [6.26, 6.21, 17.012], [2.633, 4.934, 14.113], [6.529, 9.314, 13.949], [7.642, 7.638, 16.299], [0.004, 5.424, 16.134], [1.961, 8.752, 16.174], [7.136, 2.546, 13.598], [10.258, 1.518, 15.259], [0.736, 8.449, 17.833], [8.56, 6.095, 15.192], [10.084, 3.367, 16.194], [2.176, 9.851, 13.293], [8.482, 8.748, 14.554], [8.561, 8.738, 17.744], [6.257, 9.231, 16.043], [3.82, 6.534, 14.172], [4.386, 3.317, 15.618]]}, "run_times": ["melt and quench of 2 cells with the learned potential PET-MAD, 64 runs (166 atoms): 2,356 to 4,833 s each on 4 vCPUs (AMD EPYC, Intel Xeon).", "r²SCAN relaxation, 128 runs (166 atoms): 92 to 1,070 s each on 16 vCPUs (AMD EPYC, Intel Xeon).", "HSE06 single point, 4 runs (166 atoms): 469 to 972 s each on 16 vCPUs (AMD EPYC, Intel Xeon)."]}